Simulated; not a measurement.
{"formula": "Cs2NaYI6", "space_group": "Fm-3m", "property": "spin–orbit splittings at the band edges", "method": {"name": "r²SCAN with spin–orbit coupling", "program": "dft", "known_error": "In our tests on 11 semiconductors with no atom heavier than tellurium, r²SCAN's split-off energies were typically 5% under the measured ones (in Carrier and Wei, arXiv:cond-mat/0403409), while its gaps are usually too narrow, and its spin splittings have had only one test against measurement (Sakano et al., arXiv:1205.3005)."}, "notes": ["The bands, and so the gap, were made self-consistent with spin–orbit coupling, with no atom moved.", "The crystal has an inversion, which with time reversal keeps every level twofold, so no band's spins are split.", "The remaining notes are on the crystal's structure and ground state.", "The gap of a halide in r²SCAN+rVV10 is typically 25 to 35% too narrow, by our tests.", "With spin–orbit coupling a gap in r²SCAN+rVV10 is usually too narrow, so it needn't be nearer the real one than the gap without."], "structure": {"cell": {"a": 12.108}, "sites": [["Cs", "8c", 0.25, 0.25, 0.25], ["Na", "4a", 0, 0, 0], ["Y", "4b", 0.5, 0.5, 0.5], ["I", "24e", 0.2528, 0, 0]], "relaxed_in": "r²SCAN+rVV10", "starting_structure": "a calculated one from the Materials Project"}, "values": {"r²SCAN_gap_without_the_coupling_eV": 3.55, "r²SCAN_gap_with_the_coupling_eV": 3.33, "valence_top_at": "Γ", "conduction_bottom_at": "Γ", "valence_spin_splitting_meV": 0, "valence_spin_splitting_coefficient_α_eV_Å": 0, "conduction_split_off_energy_eV": 0.062, "conduction_spin_splitting_meV": 0, "conduction_spin_splitting_coefficient_α_eV_Å": 0}, "measured": ["Measured on Cs2NaYI6 (P21/c): optical gap 3.65 eV (powder, diffuse reflectance)."], "ground_state": {"method": "r²SCAN+rVV10", "program": "dft", "energy_above_hull_meV_per_atom": 10, "magnetic_order": "none"}, "notes_on_the_results": {"notes": ["Without the coupling, the valence edge at Γ is a threefold level. With it, the second pair of levels there lies under 1 meV lower than the first, and the third 154 meV lower. The closest fit to one threefold level has a split-off energy of 154 meV. That doesn't count as a value, since without the coupling another level lies only 287 meV beyond it, and may be among those pairs.", "Without the coupling, the conduction edge at Γ is a threefold level. With it, the edge there is fourfold, counting spins, and a twofold level lies 62 meV higher, which is the split-off energy."]}, "run_times": {"this_property": ["r²SCAN single point, 2 runs (10 atoms): 8 s (3×3×3 k-mesh) and 11 s (5×5×5 k-mesh) on 4 vCPUs (Intel Xeon).", "r²SCAN single point with band energies, 2 runs (10 atoms, 3×3×3 k-mesh): 10 s (bands at 2 k-points) and 19 s (bands at 22 k-points) on 4 vCPUs (Intel Xeon).", "r²SCAN+SOC single point with band energies (10 atoms, 3×3×3 k-mesh, with a search for the band edges over many further k-points): 11 s on 16 vCPUs (Intel Xeon).", "Together these used 6.1 vCPU-minutes."]}}